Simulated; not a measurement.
{"formula": "CaPt2Au3", "space_group": "P6/mmm", "property": "optical response and colour of a metal", "method": {"name": "r²SCAN", "program": "dft", "known_error": "In our tests on 21 metals, its reflectance near 633 nm missed the measured one by 4 percentage points in the median, but by 19 to 28 in copper, TiN and AuAl₂, and in an earlier test by 38 in VN."}, "notes": ["The spectrum is that of independent particles, without local fields or spin–orbit coupling. The free electrons' damping isn't calculated, but taken as 0.1 eV. The transitions between bands are smeared by 0.1 eV, and their lifetimes, which would smooth peaks and dips, are left out.", "A reflectance is a flat surface's at normal incidence, and the colour is that of its mirror reflection in daylight. They and ε are means over polarisations. The film is free-standing and has that mean ε, and the sunlight is AM1.5G. The sphere is far smaller than the wavelength, and a value for a range is a mean over photon energy. The dip is the lowest clear local minimum from 390 to 750 nm, and its place is only rough.", "r²SCAN puts the filled d bands of Au too high, so any transitions from them begin too low, in a true metal by some tenths of an eV.", "The lowest plasmon is taken as the first energy at which ε₁ rises through zero with an ε₂ under 2, or under 5 if that zero is sharp."], "values": {"unscreened_plasma_energy_of_free_electrons_eV": 5.19, "least_unscreened_plasma_energy_over_polarisations_eV": 4.98, "polarisation_of_plasmon_and_onset": "along c", "lowest_plasmon_eV": null, "interband_onset_eV": null, "reflectance_percent": {"450 nm": 49, "550 nm": 54, "633 nm": 56, "650 nm": 57}, "permittivity_at_633_nm": {"ε1": -4.6, "ε2": 15}, "dip_in_reflectance": {"wavelength_nm": 460, "reflectance_percent": 49}, "interband_ε2": {"0.5 eV": 15, "0.75 eV": 49, "1 eV": 39, "1.25 eV": 22, "1.5 eV": 21, "2 eV": 14, "3 eV": 11, "5 eV": 4.7}, "plasmonic_quality_−ε1/ε2_at_633_nm": 0.31, "colour_CIELAB": {"L*": 78, "a*": -1, "b*": 3, "C*": 4}, "sunlight_absorbed_by_an_opaque_piece_percent": 39, "daylight_through_a_10_nm_film_percent": 30, "width_of_hyperbolic_range_eV": 0.0, "absorption_of_a_small_sphere_in_water_um2_per_um3": {"400 to 700 nm": 20, "700 to 1350 nm": 5.8}, "mean_interband_ε2_from_800_to_2500_nm": 31}, "structure": {"cell": {"a": 5.472, "c": 4.537}, "sites": [["Ca", "1a", 0, 0, 0], ["Pt", "2c", "1/3", "2/3", 0], ["Au", "3g", 0.5, 0, 0.5]], "relaxed_in": "r²SCAN", "starting_structure": "a calculated one from the Alexandria database"}, "ground_state": {"method": "r²SCAN", "program": "dft", "energy_above_hull_meV_per_atom": 79, "magnetic_order": "none"}, "notes_on_the_results": {"notes": ["The free electrons' plasma energy is 5.19 eV (5.0 across c and 5.6 along c). The plasmon is given for light polarised along c, where the crystal conducts best. That polarisation's ε₁ first rises through zero at 0.60 eV, but with an ε₂ of 43 that is too damped to count as a plasmon. That polarisation has no plasmon up to 24 eV.", "Up to 8 eV, the mean ε₂ of the transitions between bands has a local peak of 52 at 0.8 eV. For light polarised along c, the ε₂ of the transitions between bands is already over 1 at 0.3 eV, the lowest energy that is looked at, so no onset is given.", "At 633 nm, by axis, ε is −2.7 + 14i across c and −8.5 + 15i along c. Depending on the polarisation, it reflects 52% across c and 63% along c, a contrast of 10 points by the unrounded values.", "Between 0.5 and 5 eV, a small sphere of it in water absorbs with its most prominent peak at 4.76 eV, where its cross-section for each volume is 89 μm² per μm³ and ε is −2.2 + 3.4i for the polarisation that absorbs most. The sphere's plasmon needs ε₁ near −3.5 and a small ε₂.", "From 5.44 eV to 6.28 eV, ε₁ is negative for one polarisation and positive for another, and that is the widest of several such stretches. But to count as hyperbolic it has to be larger in size than ε₂ in both, and no such range is 0.05 eV wide. Within that stretch it comes nearest at 5.80 eV, where ε is −1.8 + 4.6i across c and 0.35 + 3.1i along c."]}, "run_times": {"this_property": ["r²SCAN single point with independent-particle optics (6 atoms, 640 k-points, 102 bands, k·p interpolation between the k-points): 2.2 min on 4 vCPUs (Intel Xeon)."]}}